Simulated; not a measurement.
{"formula": "BaLa8CoSi6O26", "space_group": "P1", "property": "effective masses", "method": {"name": "r²SCAN+U without spin–orbit coupling or phonons, as the bare bands' conductivity masses, averaged over each edge's carriers at 300 K", "program": "The DFT code and BoltzTraP2 26.3.1"}, "notes": ["A carrier's mass is the harmonic mean over directions.", "The distance to the next band is the least at one k-point, among the states within 0.1 eV of the edge.", "A density-of-states mass is that of one band with both spins which would hold as many carriers.", "The moments are held in their order, which a real crystal may have lost at 300 K. Another order, even of nearly the same energy, can halve or double a heavy mass.", "Values are capped at 50 mₑ. A heavier mass is only rough, and the interpolation's noise can make it far too light.", "These masses can depend strongly on the U, and with the same U two codes differed by a quarter in one of our tests. Real carriers in such a crystal may hop as small polarons, which are left out.", "Coordinates of k are in the reciprocal axes of the conventional cell.", "The remaining notes are on the crystal's structure and ground state.", "The crystal's structure is within 0.1 Å of space group P3.", "In our tests on oxides, the gap in r²SCAN with a U missed measured ones by 0.5 eV on average, and was about as often too wide as too narrow.", "r²SCAN+U can choose the wrong magnetic order, or give one to a crystal that really has none.", "With a U, an order of the d orbitals can distort a crystal far more than it really does."], "caution": "Some of these results are doubtful; see the notes after them.", "values": {"electron_mass_mₑ": "over 50", "electron_masses_by_direction_mₑ": {"along c": "over 50", "at 8° from the normal to the ac plane": "over 50", "at 8° from the normal to the bc plane": "over 50"}, "electron_density_of_states_mass_mₑ": 16, "effective_density_of_conduction_states_at_300_K_per_cm3": 1.5e+21, "conduction_bottom_at": "zone-boundary point k = (0.5, 0.5, 0)", "distance_to_the_next_conduction_band_of_its_spin_eV": 0.57, "distance_to_the_conduction_bottom_of_the_other_spin_eV": 0.84, "hole_mass_mₑ": 20, "hole_masses_by_direction_mₑ": {"along a": 6.9, "at 9° from b": "over 50", "at 9° from the normal to the ab plane": "over 50"}, "hole_density_of_states_mass_mₑ": 8.4, "effective_density_of_valence_states_at_300_K_per_cm3": 6.2e+20, "valence_top_at": "zone-boundary point k = (0.5, 0, 0.5)", "distance_to_the_next_valence_band_of_its_spin_eV": 0.03, "distance_to_the_valence_top_of_the_other_spin_eV": 0.18}, "structure": {"cell": {"a": 7.164, "b": 9.669, "c": 9.671, "alpha": 60.03, "beta": 89.97, "gamma": 89.98}, "sites": [["Ba", "1a", 0, 0, 0], ["La", "1a", 0.0231, 0.3329, 0.3339], ["La", "1a", 0.2604, 0.4219, 0.8938], ["La", "1a", 0.2604, 0.894, 0.6843], ["La", "1a", 0.2607, 0.6846, 0.4229], ["La", "1a", 0.506, 0.9996, 0.0001], ["La", "1a", 0.7581, 0.4366, 0.6529], ["La", "1a", 0.7578, 0.9102, 0.437], ["La", "1a", 0.7588, 0.6532, 0.9095], ["Co", "1a", 0.5265, 0.3363, 0.3303], ["Si", "1a", 0.2756, 0.0722, 0.3], ["Si", "1a", 0.2762, 0.2994, 0.6275], ["Si", "1a", 0.2758, 0.6277, 0.0726], ["Si", "1a", 0.7442, 0.0463, 0.6822], ["Si", "1a", 0.7439, 0.2714, 0.0461], ["Si", "1a", 0.7449, 0.6824, 0.2717], ["O", "1a", 0.0749, 0.0462, 0.3934], ["O", "1a", 0.0753, 0.3929, 0.5604], ["O", "1a", 0.0754, 0.5597, 0.0469], ["O", "1a", 0.1955, 0.6664, 0.6675], ["O", "1a", 0.2687, 0.0044, 0.1769], ["O", "1a", 0.2691, 0.1765, 0.8183], ["O", "1a", 0.2686, 0.8186, 0.0037], ["O", "1a", 0.3194, 0.2101, 0.5264], ["O", "1a", 0.3191, 0.2623, 0.2106], ["O", "1a", 0.3193, 0.5276, 0.2628], ["O", "1a", 0.4224, 0.4396, 0.6027], ["O", "1a", 0.4216, 0.9562, 0.44], ["O", "1a", 0.4232, 0.6018, 0.9586], ["O", "1a", 0.573, 0.3237, 0.9186], ["O", "1a", 0.5734, 0.9185, 0.7573], ["O", "1a", 0.5736, 0.7572, 0.3241], ["O", "1a", 0.7345, 0.6666, 0.6665], ["O", "1a", 0.7358, 0.0774, 0.1485], ["O", "1a", 0.7359, 0.1481, 0.7745], ["O", "1a", 0.7364, 0.7737, 0.0777], ["O", "1a", 0.7369, 0.3562, 0.1551], ["O", "1a", 0.7377, 0.1552, 0.4888], ["O", "1a", 0.7388, 0.4886, 0.3572], ["O", "1a", 0.9315, 0.3314, 0.9325], ["O", "1a", 0.9323, 0.7368, 0.3311], ["O", "1a", 0.9316, 0.9324, 0.7362]], "relaxed_in": "r²SCAN+U (U = 2.3 eV on Co)", "starting_structure": "a calculated one from the Materials Project"}, "ground_state": {"method": "r²SCAN+U", "program": "dft", "energy_above_hull_meV_per_atom": 9, "magnetic_order": "ferromagnetic", "kind_of_order_is_decided_in_this_method": false}, "notes_on_the_results": {"notes": ["Electrons, whose edge lies at the zone-boundary point k = (0.5, 0.5, 0): 2300 mₑ along c, 4500 at 8° from the normal to the ac plane and 16000 at 8° from the normal to the bc plane, with a harmonic mean of 4100. Their density-of-states mass, that of one band with both spins which would hold as many carriers as all their valleys do, is 15.6 mₑ. At the edge's own wavevector, the next band of its spin lies 0.57 eV higher. Among the states within 0.1 eV of the edge, that vertical distance is no smaller. The other spin's edge lies about 0.84 eV higher.", "The valence band comes within 0.02 eV of its top at the zone-boundary point k = (0.5, 0.5, 0) too.", "Holes, whose edge lies at the zone-boundary point k = (0.5, 0, 0.5): 6.91 mₑ along a, 260 at 9° from b and 330 at 9° from the normal to the ab plane, with a harmonic mean of 19.8. Their band comes within 0.02 eV of that edge at the zone-boundary point k = (0.5, 0.5, 0), where the gap counts as direct. Their density-of-states mass, that of one band with both spins which would hold as many carriers as all their valleys do, is 8.44 mₑ. At the edge's own wavevector, the next band of its spin lies 0.12 eV lower. Among the states within 0.1 eV of the edge, that vertical distance falls to about 0.03 eV. The other spin's edge lies about 0.18 eV lower.", "The remaining notes are on the crystal's structure and ground state.", "The crystal's relaxation began in space group P3 with 42 atoms in the primitive cell, and didn't keep that symmetry.", "The magnetic order is undecided, since the lowest states are too close to rank with confidence. The spins lie 7.2 Å or more apart and hardly couple, so they would be paramagnetic at all but the lowest temperatures."], "on_the_method": {"known_error": "We have no test on magnets or on bands as narrow as its electrons' and holes', whose masses depend strongly on the functional and the U, and whose real carriers often hop as small polarons."}}, "run_times": {"this_property": ["r²SCAN+U single point with band energies, 6 runs (42 atoms, 72 k-points, spin-polarised): from 2.2 min (bands at 47 k-points) to 5.2 min (bands at 160 k-points) on 16 vCPUs (AMD EPYC), summing to 24 min.", "BoltzTraP2, band interpolation and Boltzmann transport (42 atoms, 13 bands, 68 irreducible k-points): 4 s on 4 vCPUs (AMD EPYC).", "Together these used 6.4 vCPU-hours."]}}